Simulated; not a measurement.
{"formula": "WIr2Pt4", "space_group": "C2/m", "property": "optical response and colour of a metal", "method": {"name": "r²SCAN", "program": "dft", "known_error": "In our tests on 21 metals, its reflectance near 633 nm missed the measured one by 4 percentage points in the median, but by 19 to 28 in copper, TiN and AuAl₂, and in an earlier test by 38 in VN."}, "notes": ["The spectrum is that of independent particles, without local fields or spin–orbit coupling. The free electrons' damping isn't calculated, but taken as 0.1 eV. The transitions between bands are smeared by 0.1 eV, and their lifetimes, which would smooth peaks and dips, are left out.", "A reflectance is a flat surface's at normal incidence, and the colour is that of its mirror reflection in daylight. They and ε are means over polarisations. The film is free-standing and has that mean ε, and the sunlight is AM1.5G. The sphere is far smaller than the wavelength, and a value for a range is a mean over photon energy.", "The lowest plasmon is taken as the first energy at which ε₁ rises through zero with an ε₂ under 2, or under 5 if that zero is sharp."], "structure": {"cell": {"a": 8.745, "b": 3.895, "c": 6.238, "beta": 99.03}, "sites": [["W", "2a", 0, 0, 0], ["Ir", "4i", 0.2885, 0, 0.8715], ["Pt", "4i", 0.1488, 0, 0.4188], ["Pt", "4i", 0.4355, 0, 0.2826]], "relaxed_in": "r²SCAN", "starting_structure": "a calculated one from the Alexandria database"}, "values": {"unscreened_plasma_energy_of_free_electrons_eV": 4.56, "least_unscreened_plasma_energy_over_polarisations_eV": 4.09, "polarisation_of_plasmon_and_onset": "in the direction in which the crystal conducts best", "lowest_plasmon_eV": null, "interband_onset_eV": null, "reflectance_percent": {"450 nm": 68, "550 nm": 67, "633 nm": 68, "650 nm": 68}, "permittivity_at_633_nm": {"ε1": -7.6, "ε2": 38}, "interband_ε2": {"0.5 eV": 158, "0.75 eV": 100, "1 eV": 75, "1.25 eV": 56, "1.5 eV": 43, "2 eV": 38, "3 eV": 23, "5 eV": 7.4}, "plasmonic_quality_−ε1/ε2_at_633_nm": 0.2, "colour_CIELAB": {"L*": 85, "a*": 1, "b*": 0, "C*": 1}, "sunlight_absorbed_by_an_opaque_piece_percent": 29, "daylight_through_a_10_nm_film_percent": 11, "width_of_hyperbolic_range_eV": 0.0, "absorption_of_a_small_sphere_in_water_um2_per_um3": {"400 to 700 nm": 8.1, "700 to 1350 nm": 2.7}, "mean_interband_ε2_from_800_to_2500_nm": 80}, "ground_state": {"method": "r²SCAN", "program": "dft", "energy_above_hull_meV_per_atom": 62, "magnetic_order": "none"}, "notes_on_the_results": {"notes": ["The free electrons' plasma energy is 4.56 eV (4.9 at 13° from a, 4.6 along b and 4.1 at 22° from c). The plasmon is given for light polarised in the direction in which the crystal conducts best. That polarisation's ε₁ first rises through zero at 8.45 eV, but with an ε₂ of 3.8 that is too damped to count as a plasmon. With such a loss a zero counts only if its width is under a fifth of its energy, and this one's width is 5.54 eV. That polarisation has no plasmon up to 24 eV.", "For light polarised in the direction in which the crystal conducts best, the ε₂ of the transitions between bands is already over 1 at 0.3 eV, the lowest energy that is looked at, so no onset is given.", "At 633 nm, depending on the polarisation, the reflectance runs from 66 to 70%, a contrast of 4 points.", "The absorption of a small sphere of it in water has no strong, clear peak between 0.5 and 5 eV, but rises to 65 μm² per μm³ by 5 eV. The sphere's plasmon needs ε₁ near −3.5 and a small ε₂."]}, "run_times": {"this_property": ["r²SCAN single point with independent-particle optics (7 atoms, 576 k-points, 130 bands, k·p interpolation between the k-points): 2.9 min on 4 vCPUs (AMD EPYC)."]}}